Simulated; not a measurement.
{"formula": "Ti3TaGe2C2", "space_group": "P3m1", "property": "relaxed structure and formation energy", "method": {"name": "r²SCAN", "program": "dft", "known_error": "On alloys and other crystals with few anions or none in our tests, it missed measured formation enthalpies by 0.05 eV per atom and volumes by 1.5% on average. Its competing phases and elements may have used any of our builds. Put on one zero, their energies agreed within 0.13 meV per atom in nine of ten, but about one magnetic run in fifty ended in another state."}, "notes": ["A learned potential took the relaxation's first steps, and DFT finished it. No distortion of lower symmetry was looked for, except any that an order of spins or orbitals brings, so the crystal may be unstable against one.", "The values with spin–orbit coupling rest on a further run, with no atom moved. All the others leave it out.", "The hull is built from a list of measured and predicted phases of these elements, in the same method. Most of those were relaxed by a learned potential and then loosely by DFT, which in a few left the potential's cell as it was.", "In our tests the cohesive energies of 22 transition metals missed by 0.4 eV per atom on average, and a compound carries its elements' errors in proportion.", "The states at the Fermi level are averaged over about 0.1 eV.", "A label such as Ti1 counts that element's sites, in the structure's order.", "The formation energy is relative to ω-Ti (lower in r²SCAN than its usual form), bcc Ta, diamond Ge and graphite.", "Our list of phases has no other structure of this formula, so none was compared."], "structure": {"cell": {"a": 3.1, "c": 12.947}, "sites": [["Ti", "1a", 0, 0, 0], ["Ti", "1a", 0, 0, 0.318], ["Ti", "1b", "1/3", "2/3", 0.4956], ["Ta", "1b", "1/3", "2/3", 0.8151], ["Ge", "1a", 0, 0, 0.653], ["Ge", "1b", "1/3", "2/3", 0.1589], ["C", "1c", "2/3", "1/3", 0.4065], ["C", "1c", "2/3", "1/3", 0.9119]], "relaxed_in": "r²SCAN", "before_relaxation": {"source": "a calculated one, made by putting other elements into a structure from the Materials Project or the Crystallography Open Database and relaxing it with the learned potential PET-OMat", "space_group": "P3m1", "cell": {"a": 3.121, "c": 12.918}, "sites": [["Ti", "1a", 0, 0, 0], ["Ti", "1a", 0, 0, 0.3186], ["Ti", "1b", "1/3", "2/3", 0.4967], ["Ta", "1b", "1/3", "2/3", 0.8155], ["Ge", "1a", 0, 0, 0.6544], ["Ge", "1b", "1/3", "2/3", 0.1587], ["C", "1c", "2/3", "1/3", 0.4077], ["C", "1c", "2/3", "1/3", 0.9108]]}}, "values": {"formation_energy_eV_per_atom": -0.81, "energy_above_hull_meV_per_atom": 6, "cohesive_energy_eV_per_atom": 6.43, "band_gap_eV": 0.0, "states_at_fermi_level_per_eV_per_atom": 0.4, "unenhanced_sommerfeld_coefficient_mJ_per_K2_per_mol_of_atoms": 0.95, "density_g_per_cm3": 7.61, "volume_Å3_per_atom": 13.47, "magnetic_order": "none", "formation_energy_with_spin_orbit_eV_per_atom": -0.81, "band_gap_with_spin_orbit_eV": 0.0, "states_at_fermi_level_with_spin_orbit_per_eV_per_atom": 0.39, "dimensions_of_bonding": 3, "is_polar": true, "nearest_neighbours_Å": {"Ti–C": 2.12, "Ta–C": 2.18, "Ti–Ge": 2.71}, "neighbours": {"Ti1": "3 C at 2.12 Å, 3 Ge at 2.73 Å, 3 Ta at 2.99 Å and 6 Ti at 3.10 Å", "Ti2 and Ti3": "3 C at 2.13 Å, 3 Ge at 2.71 to 2.73 Å and 9 Ti at 2.91 to 3.10 Å", "Ta": "3 C at 2.18 Å, 3 Ge at 2.76 Å, 3 Ti at 2.99 Å and 6 Ta at 3.10 Å", "Ge1": "3 Ti at 2.71 Å, 3 Ta at 2.76 Å and 6 Ge at 3.10 Å [anticuboctahedron]", "Ge2": "6 Ti at 2.73 Å and 6 Ge at 3.10 Å [anticuboctahedron]", "C1": "6 Ti at 2.13 Å [CTi₆ octahedron, angles 86 to 94°]", "C2": "3 Ti at 2.12 Å and 3 Ta at 2.18 Å [CTi₃Ta₃ octahedron]"}, "lowest_mixture_of_other_formulas": [{"formula": "Ti4Ta2Ge3C3", "space_group": "C2/c", "share_of_atoms": 0.75, "formation_energy_eV_per_atom": -0.792, "structure_is_from": "OQMD"}, {"formula": "Ti2GeC", "space_group": "P6_3/mmc", "share_of_atoms": 0.25, "formation_energy_eV_per_atom": -0.888, "structure_is_from": "the Materials Project"}], "energy_above_that_mixture_meV_per_atom": 6}, "notes_on_the_results": {"notes": ["Through its 3 C, Ti1 shares edges with 3 Ta, and corners with 6 Ti (Ti–C–Ti 94°) and 3 Ta. Through their 3 C, Ti2 and Ti3 each share edges with 3 Ti, and corners with 9 Ti (Ti–C–Ti 93 to 180°). Through its 3 C, Ta shares edges with 3 Ti, and corners with 3 Ti and 6 Ta (Ta–C–Ta 90°). That count leaves out Ge.", "The relaxed crystal is itself among the listed phases, one from OQMD.", "No lower state came from starting with parallel or opposed spins."]}, "run_times": {"relaxation_and_ground_state": ["The learned potential PET-MAD, first guess at the structure, which DFT may not use (8 atoms): 16 s on 4 vCPUs (Intel Xeon).", "r²SCAN single point, 10 runs (8 atoms): from 8 s (450 k-points, light settings) to 20 s (972 k-points) on 4 vCPUs (AMD EPYC), summing to 2.2 min.", "r²SCAN single point, 3 runs (16 atoms, spin-polarised, light settings): from 11 s (225 k-points) to 24 s (288 k-points) on 16 vCPUs (AMD EPYC), summing to 58 s.", "r²SCAN relaxation, 2 runs (8 atoms, 5 steps): 8 s (432 k-points) and 12 s (972 k-points) on 16 vCPUs (AMD EPYC).", "r²SCAN single point with band energies (8 atoms, 441 k-points, bands at 224 k-points): 11 s on 16 vCPUs (AMD EPYC).", "r²SCAN single point with density of states (8 atoms, 225 k-points, 1,800-point k-mesh for the density of states): 19 s on 4 vCPUs (AMD EPYC).", "r²SCAN+SOC single point with density of states (8 atoms, 225 k-points, 1,800-point k-mesh for the density of states): 18 s on 16 vCPUs (AMD EPYC).", "Together these used 40 vCPU-minutes."]}}